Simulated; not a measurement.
{"formula": "Ca4Al2Si2O11", "space_group": "C2", "property": "point defect", "of": {"defect": "Al on Si's site"}, "method": {"name": "HSE06 supercell at one k-point, with the atoms held where r²SCAN left them after a search in PBEsol, and corrected for its size", "program": "VASP 6.6.1, with our DFT code for the band gap and the permittivities, and pydefect 0.10.1 for the correction", "known_error": "This sort of defect wasn't checked systematically, but donors' levels deeper than 0.1 eV were 0.3 eV from measured ones on average, and anion vacancies' 0.5 eV; it binds localised holes less deeply than our study in r²SCAN, by up to 2 eV in the widest gaps."}, "notes": ["Charges from +3 to −1 were calculated, in a supercell of 76 atoms whose images lie 10.4 Å apart. There, at one mean-value k-point, away from Γ, VASP relaxed 15 defect structures with PBEsol, and then, with r²SCAN, the best at each charge that the defect held. A relaxation stops, often at its first step in the second functional, once it is predicted to gain under 4 meV more in the first or 8 meV in the second, and that gain is counted. One that runs out of steps may have up to 50 meV left. The size correction (after Kumagai and Oba) uses a static permittivity of 11.6 to 19.1 by axis.", "This Al has no valence electron left to give once the defect's charge is −1, so at +1 the further holes are on the host's atoms. Only the nearest neighbours are listed, so longer bonds may be left out.", "The remaining notes are on the crystal's structure and ground state.", "The gap in r²SCAN is typically 20 to 30% too narrow, by our tests."], "caution": "Some of these results are doubtful; see the notes after them.", "values": {"host_band_gap_eV": 6.57, "stable_charges": null, "transition_levels": [{"charges": "+1/0", "above_valence_band_eV": null, "below_conduction_band_eV": null}, {"charges": "0/-1", "above_valence_band_eV": null, "below_conduction_band_eV": null}]}, "structure": {"cell": {"a": 9.146, "b": 5.206, "c": 9.125, "beta": 109.52}, "sites": [["Ca", "2a", 0, 0, 0], ["Ca", "2b", 0, 0.5685, 0.5], ["Ca", "4c", 0.2382, 0.5061, 0.2215], ["Al", "4c", 0.1277, 0.507, 0.8793], ["Si", "4c", 0.1095, 0.0157, 0.3389], ["O", "2a", 0, 0.5334, 0], ["O", "4c", 0.0163, 0.7931, 0.7535], ["O", "4c", 0.0203, 0.2893, 0.2812], ["O", "4c", 0.1662, 0.9541, 0.5193], ["O", "4c", 0.2249, 0.2251, 0.9906], ["O", "4c", 0.2483, 0.9957, 0.2622]], "relaxed_in": "r²SCAN", "starting_structure": "a calculated one from the Materials Cloud three-dimensional crystals database, as copied in the data set Massive Atomic Diversity"}, "ground_state": {"method": "r²SCAN", "program": "our DFT code", "energy_above_hull_meV_per_atom": 34, "magnetic_order": "none"}, "notes_on_the_results": {"notes": ["VASP then ran HSE06 on three of the defect's structures and on the perfect cell, with the atoms held. Those are the states that were stable in r²SCAN or might become so, and the hybrid hasn't tested any other charge. The valence-band top is the perfect cell's highest level, moved by r²SCAN's step from its k-point to the true top, and the gap of 6.6 eV is HSE06's by our DFT code.", "As the Fermi level rises through the gap, the defect's charge seems to go from +1 to 0, then −1. (+1/0) isn't settled: at a charge of 0, the study in r²SCAN, with self-interaction taken out, traps its hole, and the hybrid binds it less than that study does, and by under 0.6 eV if at all, on a structure from that study. The charge of +1 may not be stable at all, since the state at a charge of 0 may lie lower. (0/−1) isn't settled: at a charge of 0, the study in r²SCAN, with self-interaction taken out, traps its hole, and the hybrid binds it less than that study does, and by under 0.6 eV if at all, on a structure from that study. Whatever that state's energy, the charges +1 and −1 cross 0.50 eV above the valence-band top and 6.07 eV below the conduction-band bottom, so the acceptor level is at least that deep.", "Counting from the valence-band top, the study from r²SCAN's energies, in the same gap, has (0/−1) at 1.09 eV. That study's energy at a charge of 0 isn't plain r²SCAN's, whose self-interaction tends to spread a carrier. The trapped hole's energy is taken from its orbital, as calculated in the same structure without that carrier.", "At a charge of −1, it has 4 O at 1.68 to 1.77 Å, where Si had 4 O at 1.58 to 1.65 Å. At a charge of +1, it has 5 O at 1.72 to 1.94 Å, where Si had 4 O at 1.58 to 1.65 Å, and lies 0.7 Å off the site, and 2 O atoms have moved 1.0 Å off their sites, and two O have formed a bond of 1.52 Å.", "With self-interaction taken out, the study in r²SCAN traps a hole 1.09 eV from the valence-band top, at a charge of 0. Methods can differ by half an eV or more on such a carrier, even on one structure.", "These further numbers aren't settled. A state at a charge of 0 isn't counted, since a carrier is bound less than in r²SCAN with its self-interaction taken out. If it is counted, then by HSE06's own states, at +1, 0 and −1, (+1/0) lies 0.47 eV above the valence-band top, and (0/−1) lies 0.53 eV above the valence-band top.", "No starting structure put a second hole into the first one's distortion, so a state with two may lie lower than any here, which would deepen its level or add one.", "HSE06 often makes so wide a gap too narrow, by a few tenths of an eV or, in the widest, by over 2 eV, so levels may lie further from one edge or both than is given, and one just inside the true gap may be missed."]}, "run_times": {"this_property": ["Our DFT code, r²SCAN single point (19 atoms, 64 k-points): 16 s on 4 vCPUs (AMD EPYC).", "Our DFT code, HSE06 single point with band energies (19 atoms, 24 k-points, bands at 1 k-point): 52 s on 16 vCPUs (AMD EPYC).", "Our DFT code, r²SCAN single point with band energies (19 atoms, 98 k-points, bands at 4 k-points): 20 s on 4 vCPUs (AMD EPYC).", "Our DFT code, r²SCAN DFPT Γ-point phonons, permittivity and Born charges with their ground state (19 atoms, 64 k-points, further k-points of its own for the field's response): 36 s on 16 vCPUs (AMD EPYC).", "pydefect, finite-size charge corrections, 23 runs: 2 to 4 s each on 4 vCPUs, summing to 65 s.", "Its runs, timed or not, include those on the perfect crystal, and the semilocal search for the defect's structures."]}}